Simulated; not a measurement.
{"formula": "WCrMnGa", "space_group": "F-43m", "property": "plasma frequency and Fermi velocity", "method": {"name": "r²SCAN", "program": "The DFT code and BoltzTraP2 26.3.1", "known_error": "In our tests on 28 metals, its plasma frequencies missed the measured ones by 13% in the median and were mostly too high, most of all in the magnets Fe and FeSn, at 1.7 and 2.6 times the measured."}, "notes": ["BoltzTraP2 interpolated the bands from 145 irreducible k-points. The sums over the Fermi surface are at 300 K, without spin–orbit coupling. The plasma frequency is Drude's, unscreened. All electrons are taken to have one mean free path λ, which isn't calculated. Correlations that make electrons heavier are left out.", "These are the figures of the magnetic order that is given, and can change much with that order.", "The remaining notes are on the crystal's structure and ground state.", "r²SCAN puts the magnetic metals Cr, Fe and Co too low in energy beside many of their compounds, so one that has been made can seem unstable, most of all where that element is among its competing phases.", "r²SCAN can give a metal moments that are too large, or that the real one lacks, and can choose the wrong order."], "values": {"plasma_frequency_eV": 2.74, "rms_fermi_velocity_1e5_m_per_s": 2.19, "resistivity_times_mean_free_path_1e-16_ohm_m2": 15.6, "spin_polarisation_of_current_percent": -99}, "structure": {"cell": {"a": 5.934}, "sites": [["W", "4a", 0, 0, 0], ["Cr", "4c", 0.25, 0.25, 0.25], ["Mn", "4d", 0.75, 0.75, 0.75], ["Ga", "4b", 0.5, 0.5, 0.5]], "relaxed_in": "r²SCAN", "starting_structure": "a calculated one from the Open Quantum Materials Database"}, "ground_state": {"method": "r²SCAN", "program": "dft", "energy_above_hull_meV_per_atom": 207, "magnetic_order": "ferrimagnetic"}, "notes_on_the_results": {"notes": ["The mean plasma frequency is 0.20 eV for the majority spin and 2.74 eV for the minority spin, which add in squares. In these sums the two spins have 0.00 and 0.78 states per eV and atom. With one relaxation time, the current's spin polarisation is 99%, in favour of the minority spin."]}, "run_times": {"this_property": ["r²SCAN single point with band energies, 3 runs (4 atoms, 16×16×16 k-mesh, spin-polarised): from 14 s (bands at 56 k-points) to 33 s (bands at 320 k-points) on 4 vCPUs (AMD EPYC), summing to 67 s.", "BoltzTraP2, band interpolation and Boltzmann transport, 2 runs (4 atoms, 7 bands): 5 s (56 irreducible k-points) and 5 s (145 irreducible k-points) on 4 vCPUs (AMD EPYC).", "Together these used 5.1 vCPU-minutes."]}}